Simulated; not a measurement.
{"formula": "CaLaMg", "space_group": "P4/nmm", "property": "magnetic moments under pressure", "method": {"name": "r²SCAN, from cells of slightly less and more volume with the shape and atoms relaxed, at 0 K", "program": "dft", "known_error": "In our tests of r²SCAN on three strongly magnetic metals, the net moment's fall with pressure was within 12% of the measured one in two of them, but three times too small in YFe₂, and in 29 crystals whose d ln m/d ln V was 1 or more, another meta-GGA found no magnetic order in half, and typically differed by a factor of two in the rest."}, "caution": "The crystal's structure or ground state is in some doubt; see the notes after the results.", "structure": {"origin_choice": 2, "cell": {"a": 3.976, "c": 13.065}, "sites": [["Ca", "2c", 0.25, 0.25, 0.1052], ["La", "2c", 0.25, 0.25, 0.4074], ["Mg", "2c", 0.25, 0.25, 0.7448]], "relaxed_in": "r²SCAN", "starting_structure": "a calculated one from the Alexandria database"}, "values": {"log_moment_slope_with_log_volume": 1.46, "hydrostatic_bulk_modulus_GPa": 24.7}, "ground_state": {"method": "r²SCAN", "program": "dft", "energy_above_hull_meV_per_atom": 25, "magnetic_order": "ferromagnetic", "kind_of_order_is_decided_in_this_method": false}, "notes_on_the_results": {"notes": ["With 2% less and more volume (steps of 0.02 in ln V), and the shape and atoms relaxed, in the same magnetic order, the pressure changes by +0.51 and −0.48 GPa, which is a bulk modulus of 24.7 GPa. Each 1% of volume changes a by 0.32% and c by 0.36%.", "The integral of the spin density's size, which is 0.19 μB per atom, changes by −3.11% when squeezed and by +2.73% when stretched, so d ln m/d ln V is 1.46. The net moment changes by −0.012 and +0.011 μB per formula unit.", "The remaining notes are on the crystal's structure and ground state.", "The magnetic order is undecided, since the lowest states are too close to rank with confidence. DFT often gives a metal weak moments that the real one lacks, so this one's may not be real."]}, "run_times": {"this_property": ["r²SCAN relaxation in a fixed cell, 5 runs (6 atoms, 486 k-points, spin-polarised): from 17 s (1 step) to 35 s (2 steps) on 16 vCPUs (AMD EPYC), summing to 2.2 min."]}}